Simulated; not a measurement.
{"formula": "SbSI", "space_group": "Pnma", "property": "the elastic constants, and the bulk, shear and Young's moduli", "method": {"name": "small strains, starting from the crystal as relaxed in BLYP", "program": "our DFT code", "run_in": "BLYP", "as_run": ["Our DFT code strained the relaxed crystal, in BLYP."], "in_general": "The cell is strained slightly along each independent direction, its atoms are relaxed, and the elastic constants are read from the stresses, in the ground state's own method and magnetic order. The moduli are Hill's means for a dense polycrystal at 0 K. They say how a perfect crystal gives at first, and nothing of when it yields or breaks. Our DFT code, VASP or ABINIT gives the forces and stresses, and our own scripts fit the constants to them. Outside our DFT code they also relax the atoms, and they correct VASP's stress for its cutoff."}, "notes": ["Our DFT code strained the relaxed crystal, in BLYP."], "caution": "Some of these results are doubtful; see the notes after them.", "structure": {"cell": {"a": 12.086, "b": 4.291, "c": 13.047}, "sites": [["Sb", "4c", 0.0338, 0.25, 0.1194], ["S", "4c", 0.3775, 0.25, 0.5046], ["I", "4c", 0.0854, 0.25, 0.7418]], "relaxed_in": "BLYP", "starting_structure": "a measured one from the Crystallography Open Database"}, "values": {"bulk_modulus_in_GPa": null, "shear_modulus_in_GPa": null, "Young's_modulus_in_GPa": null}, "notes_on_the_results": {"notes": ["Stiffness: a strain of about 1% moves atoms by up to 0.19 Å, too far for the stresses to be taken as linear in it, so there are no reliable elastic constants. The crystal is very soft along that motion, or unstable. Atoms of the site Sb move furthest, one of them roughly along b, under the strain ε₁ = −1%, ε₄ = −1.5% (x along a and y in the plane of a and b).", "A linear fit to the stresses all the same gives, in GPa, C₁₁ = −0.1, C₁₂ = −0.2, C₁₃ = −0.2, C₂₂ = 26.5, C₂₃ = 0.2, C₃₃ = 0.2, C₄₄ = −0.5, C₅₅ = 0.2, C₆₆ = 0.7 (atoms relaxed under strains of about 1%, x along a and y in the plane of a and b). By those the crystal would be mechanically unstable. These numbers may be far off, and don't count as results."], "on_the_method": {"caveats": ["Its layers, chains or molecules are all but unbound in this functional, so its volume probably depends on where the relaxation stopped."]}}, "run_times": {"this_calculation": ["Our DFT code, BLYP relaxation in a fixed cell for the elastic constants, 6 runs (12 atoms, 32 k-points): from 39 s (13 steps) to 3.4 min (26 steps) on 16 vCPUs, summing to 14 min."]}}